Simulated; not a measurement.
{"material": "P6/mmm BaAg₅(0001) on Fm-3m Ir(111)", "family": "joints between two conductors", "design": {"substrate": "Ir", "film": "BaAg5", "fit": 1}, "method": "One abrupt interface between two stoichiometric slabs in vacuum, at 0 K, with the film strained to the substrate. Indices are on the axes of each space group's standard setting. Each crystal was relaxed beforehand in r²SCAN+rVV10 in VASP. The learned potential PET-MAD ranked its faces and endings, and with D3 chose the arrangement, and but for magnetic metals and some other magnets set the film's thinning and inner displacements and each slab's far face, which DFT holds as they are. r²SCAN+rVV10 in our DFT code (PAW, 480 eV, dipole correction) relaxed up to 6 Å on each side of the interface, and the same atoms of each slab alone, for up to three pairs of endings. The values are those of the pair with the highest work of separation less the cost of its two cuts, which is the potential's less what the bare slabs gain in DFT.", "check_against_measurements": {"summary": "The works were compared with published values for 30 pairs. The 6 pairs of solid elements, whose values rest on estimated surface energies, were 0.27 J/m² off (root mean square), but the 24 of a metal on a carbide, nitride or boride, mostly measured as liquid drops and then raised by 28% (the median by which the solid metals' calculated surface energies exceed their liquids' measured surface tensions), were 1.3 J/m² too high on average, and their differences hardly beat predicting none (1.15 against 1.26 J/m²). The work functions of 41 faces, nearly all of elements, were 0.31 eV off, and 0.11 eV too low on average. Works between other compounds, and the distance, are unchecked. About a fifth of the library was added after this comparison: most of its magnets, ordered alloys and semimetals, every crystal of over 24 atoms, and those with Pr, Nd or a noble gas.", "properties": {"work of separation": {"bar": "missed, with an error in a change of 1.18 J/m², against a bar of 0.45 and 1.44 for predicting no change", "least_change_taken_as_resolved": "1.45 J/m²"}, "contact potential": {"bar": "missed, with an error in a change of 0.41 eV, against a bar of 0.30 and 0.82 for predicting no change", "least_change_taken_as_resolved": "0.45 eV"}}}, "warnings": ["Nothing tests how far the two crystals would react in time, or whether this interface could be grown. Other faces, endings or oxygen contents can give very different values."], "caution": "Some of these results are doubtful; see the notes after them.", "substrate": {"formula": "Ir", "space_group": "Fm-3m", "lattice_lengths_A": [3.833, 3.833, 3.833], "face": "(111)", "cells_in_the_ending": 1, "outer_planes_before_relaxing": "Ir, Ir at 2.2 Å", "bare_work_function_eV": 5.63}, "film": {"formula": "BaAg5", "space_group": "P6/mmm", "lattice_lengths_A": [5.825, 5.825, 4.541], "face": "(0001)", "cells_in_the_ending": 1, "outer_planes_before_relaxing": "BaAg₂, Ag₃ at 2.3 Å", "on_the_relaxed_bare_face": "each element's outermost atom lies at a depth of 0.0 Å for Ba and 1.7 Å for Ag", "note": "The lattice lengths are the unstrained crystal's, and the bare levels the strained film's.", "bare_work_function_eV": 2.23}, "fit": "3 cells of BaAg₅(0001) on 13 of Ir(111), with [01-10] along [3-41], in 82.7 Å² and 132 atoms; the film is strained by −3.1% and −3.1% in the plane and +3.1% along its normal", "values": {"work_of_separation_J_per_m2": 2.81, "shortest_distance_across_A": 2.64, "contact_potential_eV": -3.39}, "standard_errors": {"work_of_separation_J_per_m2": 0.02, "contact_potential_eV": 0.99}, "definitions": {"work_of_separation_J_per_m2": "The energy to part the interface into two relaxed slabs, with the film still strained.", "shortest_distance_across_A": "The shortest distance between an atom of the substrate and one of the film.", "contact_potential_eV": "The film's work function less the substrate's, on the bare faces that join.", "standard_errors": "Rough allowances for tied endings, a field in a slab, charge in r²SCAN's bands or a semimetal's gap on the k-mesh. They aren't statistical, and leave out the method's own error."}, "search": ["the learned potential PET-MAD, with D3's dispersion, relaxed 32 placings of 2 pairs of endings, and has a work of separation of 2.97 J/m² for this one", "BaAg₅ ends, before relaxing and in one cell of its face, in BaAg₂, Ag₃ at 2.3 Å"], "other_endings": ["in the same DFT with BaAg₅ ending in Ag₃, BaAg₂ at 2.3 Å, which ranks 0.05 J/m² behind: contact potential −1.41 eV and work of separation 2.76 J/m², with a bare work function of 4.22 eV for BaAg₅ and Ag–Ir nearest across (its joined cell's furthest atom, of Ba, moved 0.35 Å)", "another pair of endings ties with the first, in this ranking or in the potential's alone, so its values could have come first"], "bonding": "shortest distance across 2.64 Å (Ag–Ir, the film's atom first); contacts within 1.17 times their covalent radii and 0.7 Å of both atoms' shortest: Ag–Ir 20.6 per nm² at 2.64–3.33 Å, Ba–Ir 7.3 per nm² at 2.92–3.44 Å", "structure": {"cell_A": [[-2.71, 9.388, 0.0], [-6.775, -7.041, 0.0], [0.0, 0.0, 38.4]], "symbols": "Ir Ir Ir Ir Ir Ir Ir Ir Ir Ir Ir Ir Ir Ir Ir Ir Ir Ir Ir Ir Ir Ir Ir Ir Ir Ir Ir Ir Ir Ir Ir Ir Ir Ir Ir Ir Ir Ir Ir Ir Ir Ir Ir Ir Ir Ir Ir Ir Ir Ir Ir Ir Ir Ir Ir Ir Ir Ir Ir Ir Ir Ir Ir Ir Ir Ir Ir Ir Ir Ir Ir Ir Ir Ir Ir Ir Ir Ir Ag Ag Ag Ba Ag Ag Ag Ag Ag Ba Ag Ag Ag Ag Ag Ba Ag Ag Ag Ag Ag Ba Ag Ag Ag Ag Ag Ba Ag Ag Ag Ag Ag Ba Ag Ag Ag Ag Ag Ba Ag Ag Ag Ag Ag Ba Ag Ag Ag Ag Ag Ba Ag Ag", "substrate_atoms": 78, "positions_from_the_learned_potential_A": [[-4.06, -3.91, 6.63], [-5.42, -3.13, 8.8], [-5.42, -4.69, 11.0], [-4.07, -3.91, 13.25], [-5.42, -3.13, 15.47], [-5.43, -4.72, 17.64], [-5.42, -1.57, 6.63], [-6.77, -0.78, 8.8], [-6.78, -2.35, 11.0], [-5.42, -1.57, 13.24], [-6.76, -0.8, 15.41], [-6.75, -2.32, 17.67], [-6.77, 0.78, 6.63], [-8.13, 1.56, 8.8], [-8.13, 0.0, 11.0], [-6.78, 0.78, 13.23], [-8.14, 1.56, 15.43], [-8.11, -0.01, 17.58], [-2.71, -1.57, 6.63], [-4.06, -0.78, 8.8], [-4.07, -2.35, 11.0], [-2.71, -1.57, 13.24], [-4.05, -0.77, 15.42], [-4.05, -2.32, 17.61], [-4.06, 0.78, 6.63], [-5.42, 1.56, 8.8], [-5.42, 0.0, 11.0], [-4.06, 0.78, 13.23], [-5.43, 1.56, 15.39], [-5.39, 0.02, 17.58], [-5.42, 3.13, 6.63], [-6.77, 3.91, 8.8], [-6.78, 2.35, 11.0], [-5.42, 3.14, 13.23], [-6.78, 3.91, 15.44], [-6.78, 2.31, 17.6], [-1.35, 0.78, 6.63], [-2.71, 1.56, 8.8], [-2.71, 0.0, 11.0], [-1.36, 0.78, 13.24], [-2.69, 1.58, 15.43], [-2.71, 0.02, 17.61], [-2.71, 3.13, 6.63], [-4.06, 3.91, 8.8], [-4.07, 2.35, 11.0], [-2.71, 3.14, 13.24], [-4.06, 3.94, 15.42], [-4.08, 2.36, 17.53], [-4.06, 5.48, 6.63], [-5.42, 6.26, 8.8], [-5.42, 4.69, 11.0], [-4.07, 5.48, 13.24], [-5.42, 6.25, 15.45], [-5.45, 4.67, 17.67], [-8.13, 3.13, 6.63], [-6.77, -5.48, 8.8], [0.0, 0.0, 11.0], [-8.13, 3.13, 13.24], [-6.78, -5.47, 15.42], [-2.71, 9.38, 17.62], [-6.77, -3.91, 6.63], [-1.35, 3.91, 8.8], [-1.36, 2.35, 11.0], [-6.78, -3.91, 13.25], [-1.36, 3.92, 15.47], [-1.36, 2.37, 17.66], [-8.13, -1.57, 6.63], [-2.71, 6.26, 8.8], [-2.71, 4.69, 11.0], [-8.13, -1.56, 13.24], [-2.72, 6.26, 15.46], [-2.73, 4.7, 17.69], [-2.71, 7.82, 6.63], [-1.35, -0.78, 8.8], [-4.07, 7.04, 11.0], [-2.72, 7.82, 13.24], [-1.35, -0.79, 15.45], [-4.07, 7.04, 17.69], [-7.57, -4.17, 31.76], [-4.18, -0.65, 31.77], [-1.47, 0.13, 31.76], [-3.5, 2.09, 29.6], [-7.11, -5.73, 29.44], [-2.59, -1.04, 29.44], [-7.56, -4.17, 27.13], [-4.18, -0.65, 27.13], [-1.47, 0.13, 27.13], [-3.5, 2.09, 24.82], [-7.12, -5.74, 24.78], [-2.6, -1.03, 24.77], [-7.59, -4.18, 22.43], [-4.19, -0.66, 22.43], [-1.47, 0.13, 22.4], [-3.53, 1.98, 20.37], [-7.07, -5.66, 20.0], [-2.6, -1.22, 20.0], [-4.86, 6.78, 31.76], [-8.25, 3.27, 31.77], [-5.54, 4.05, 31.76], [-4.85, -3.39, 29.6], [-4.4, 5.22, 29.44], [-6.66, 2.87, 29.44], [-4.85, 6.78, 27.13], [-8.24, 3.26, 27.13], [-5.53, 4.04, 27.13], [-4.85, -3.39, 24.85], [-4.4, 5.22, 24.79], [-6.66, 2.87, 24.79], [-4.84, 6.78, 22.45], [-8.24, 3.29, 22.45], [-5.51, 4.06, 22.47], [-4.88, -3.36, 20.44], [-4.29, 5.25, 20.05], [-6.58, 3.1, 20.09], [-6.22, 1.31, 31.76], [-2.83, 4.83, 31.77], [-6.89, -1.43, 31.76], [-8.92, 0.53, 29.6], [-5.75, -0.25, 29.44], [-8.01, -2.6, 29.44], [-6.21, 1.3, 27.13], [-2.82, 4.83, 27.13], [-6.89, -1.43, 27.13], [-8.92, 0.52, 24.85], [-5.75, -0.25, 24.79], [-8.02, -2.62, 24.79], [-6.21, 1.32, 22.43], [-2.82, 4.82, 22.44], [-6.92, -1.44, 22.5], [-8.91, 0.62, 20.41], [-5.94, -0.39, 20.1], [-1.32, 4.42, 20.05]], "relaxed_positions_A": [[-4.06, -3.91, 6.63], [-5.42, -3.13, 8.8], [-5.42, -4.69, 11.0], [-4.06, -3.9, 13.23], [-5.42, -3.13, 15.47], [-5.43, -4.73, 17.63], [-5.42, -1.57, 6.63], [-6.77, -0.78, 8.8], [-6.78, -2.35, 11.0], [-5.41, -1.56, 13.22], [-6.76, -0.78, 15.41], [-6.76, -2.32, 17.65], [-6.77, 0.78, 6.63], [-8.13, 1.56, 8.8], [-8.13, 0.0, 11.0], [-6.77, 0.79, 13.21], [-8.14, 1.57, 15.43], [-8.11, -0.01, 17.58], [-2.71, -1.57, 6.63], [-4.06, -0.78, 8.8], [-4.07, -2.35, 11.0], [-2.7, -1.56, 13.22], [-4.06, -0.77, 15.42], [-4.05, -2.33, 17.61], [-4.06, 0.78, 6.63], [-5.42, 1.56, 8.8], [-5.42, 0.0, 11.0], [-4.06, 0.79, 13.22], [-5.43, 1.57, 15.4], [-5.39, 0.01, 17.58], [-5.42, 3.13, 6.63], [-6.77, 3.91, 8.8], [-6.78, 2.35, 11.0], [-5.41, 3.14, 13.22], [-6.77, 3.92, 15.44], [-6.78, 2.32, 17.59], [-1.35, 0.78, 6.63], [-2.71, 1.56, 8.8], [-2.71, 0.0, 11.0], [-1.35, 0.79, 13.22], [-2.69, 1.57, 15.43], [-2.71, 0.02, 17.61], [-2.71, 3.13, 6.63], [-4.06, 3.91, 8.8], [-4.07, 2.35, 11.0], [-2.7, 3.14, 13.23], [-4.06, 3.94, 15.42], [-4.08, 2.35, 17.54], [-4.06, 5.48, 6.63], [-5.42, 6.26, 8.8], [-5.42, 4.69, 11.0], [-4.06, 5.49, 13.22], [-5.42, 6.26, 15.44], [-5.44, 4.67, 17.65], [-8.13, 3.13, 6.63], [-6.77, -5.48, 8.8], [0.0, 0.0, 11.0], [-8.13, 3.14, 13.22], [-6.78, -5.46, 15.41], [-2.71, 9.38, 17.62], [-6.77, -3.91, 6.63], [-1.35, 3.91, 8.8], [-1.36, 2.35, 11.0], [-6.77, -3.9, 13.23], [-1.36, 3.93, 15.46], [-1.35, 2.37, 17.64], [-8.13, -1.57, 6.63], [-2.71, 6.26, 8.8], [-2.71, 4.69, 11.0], [-8.12, -1.56, 13.22], [-2.72, 6.26, 15.44], [-2.72, 4.69, 17.66], [-2.71, 7.82, 6.63], [-1.35, -0.78, 8.8], [-4.07, 7.04, 11.0], [-2.71, 7.83, 13.22], [-1.35, -0.79, 15.44], [-4.06, 7.04, 17.66], [-7.57, -4.16, 31.8], [-4.18, -0.64, 31.81], [-1.47, 0.14, 31.8], [-3.5, 2.09, 29.64], [-7.11, -5.73, 29.48], [-2.59, -1.03, 29.48], [-7.56, -4.17, 27.17], [-4.17, -0.64, 27.17], [-1.47, 0.14, 27.17], [-3.5, 2.1, 24.83], [-7.11, -5.74, 24.81], [-2.6, -1.02, 24.81], [-7.58, -4.17, 22.46], [-4.18, -0.66, 22.46], [-1.47, 0.14, 22.42], [-3.53, 1.98, 20.38], [-7.07, -5.64, 20.02], [-2.58, -1.23, 20.02], [-4.86, 6.79, 31.8], [-8.25, 3.27, 31.81], [-5.54, 4.05, 31.8], [-4.85, -3.38, 29.64], [-4.4, 5.23, 29.48], [-6.66, 2.88, 29.48], [-4.85, 6.79, 27.17], [-8.24, 3.27, 27.17], [-5.53, 4.05, 27.17], [-4.85, -3.38, 24.88], [-4.39, 5.23, 24.83], [-6.67, 2.87, 24.82], [-4.84, 6.79, 22.48], [-8.24, 3.29, 22.48], [-5.51, 4.07, 22.5], [-4.88, -3.35, 20.45], [-4.28, 5.26, 20.06], [-6.58, 3.1, 20.12], [-6.21, 1.31, 31.8], [-2.83, 4.83, 31.81], [-6.89, -1.43, 31.8], [-8.92, 0.53, 29.64], [-5.75, -0.25, 29.48], [-8.01, -2.6, 29.48], [-6.21, 1.31, 27.17], [-2.82, 4.83, 27.17], [-6.89, -1.43, 27.17], [-8.92, 0.52, 24.86], [-5.74, -0.24, 24.82], [-8.02, -2.62, 24.83], [-6.21, 1.32, 22.45], [-2.82, 4.83, 22.47], [-6.91, -1.44, 22.53], [-8.89, 0.63, 20.43], [-5.93, -0.38, 20.14], [-1.32, 4.41, 20.07]], "largest_force_eV_per_A": 0.017}, "notes_on_the_results": {"warnings": ["Alone, the slab of BaAg₅ has rearranged, moving an atom of Ba by 1.6 Å. Its bare levels are that slab's, and the work is measured against it."]}, "run_times": ["structure search with the learned potential PET-MAD and D3 (132 atoms): 150 s on 16 vCPUs (AMD EPYC).", "r²SCAN+rVV10 relaxation of a slab in our DFT code, 5 runs (54 to 132 atoms): 42 to 1,418 s each on 16 vCPUs (Intel Xeon).", "r²SCAN+rVV10 single point of a slab in our DFT code, 2 runs (132 atoms): 213 to 312 s each on 60 vCPUs (AMD EPYC).", "r²SCAN+rVV10 single point of a slab in our DFT code, 3 runs (54 to 78 atoms): 63 to 109 s each on 16 vCPUs (Intel Xeon)."]}